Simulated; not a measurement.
{"formula": "Cu2CdGeS4", "space_group": "Pmn2_1", "property": "second-order optical susceptibility", "method": {"name": "r²SCAN perturbation theory to third order, for the electrons at low frequency with the ions held", "program": "The DFT code, with our own scripts for the figures over directions", "known_error": "In our tests on CdTe, ZnGeP₂, GaAs and ZnO, whose gaps in r²SCAN are under 1.5 eV, the largest entries were 1.2, 1.2, 1.35 and 3.2 times those measured with infrared light (ZnO's by Zu et al., arXiv:2304.14532), and a smaller entry was far rougher."}, "notes": ["The response has local fields but no excitons, and keeps r²SCAN's own gap, which is about 0.8 eV on its k-mesh, though a mesh can miss the band edges.", "d is half of χ⁽²⁾, in Voigt's notation with x, y and z along a, b and c. Symmetry, and Kleinman's at low frequency, gives the entries that aren't listed, and all change sign in the inverted crystal.", "A powder's d is Kurtz and Perry's root mean square over orientations, which ignores phase matching. The largest d is a size, without its sign.", "Miller's ratio is the powder's d over the cube of the mean linear susceptibility.", "The remaining notes are on the crystal's structure and ground state.", "r²SCAN puts Cu's and Ag's filled d levels too high, so such a compound's gap is typically 0.6 to 1.1 eV too narrow, and can close."], "caution": "Some of these results are doubtful; see the notes after them.", "structure": {"cell": {"a": 7.698, "b": 6.536, "c": 6.294}, "sites": [["Cu", "4b", 0.2492, 0.172, 0], ["Cd", "2a", 0, 0.3423, 0.4983], ["Ge", "2a", 0, 0.6776, 0.9958], ["S", "2a", 0, 0.3451, 0.9027], ["S", "2a", 0, 0.7047, 0.3523], ["S", "4b", 0.2304, 0.8449, 0.8629]], "relaxed_in": "r²SCAN", "starting_structure": "a measured one from the Crystallography Open Database"}, "values": {"powder_d_pm_per_V": 15.7, "largest_d_with_pump_and_harmonic_polarised_alike_pm_per_V": 33.7, "light_polarised_for_that_d": "along c", "d_pm_per_V": {"d33": 33.7, "d32": -16.3, "d31": -4.35}, "refractive_indices_for_light_polarised": {"along a": 2.721, "along b": 2.821, "along c": 2.844}, "miller_ratio_pm_per_V": 0.05}, "ground_state": {"method": "r²SCAN", "program": "dft", "energy_above_hull_meV_per_atom": 0, "magnetic_order": "none"}, "notes_on_the_results": {"notes": ["The k-points, the basis and the real-space grids leave an error of up to about 13% of the largest entry of χ⁽²⁾. That is the program's own bound, whose part from the k-points was 2 to 25 times the true error in our tests. Where copper's 3d shell is filled, it lies too high in r²SCAN, which tends to make the gap far too narrow, so the electrons' response may be several times too large."]}, "run_times": {"this_property": ["r²SCAN DFPT Raman tensors and χ⁽²⁾ with their ground state (16 atoms, 48 k-points, 8×8×8 k-mesh for the field's response in a reduced basis): 27 min on 16 vCPUs (AMD EPYC)."]}}